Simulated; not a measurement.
{"formula": "Ag3SnP7", "space_group": "P2_1/m", "property": "band gap under pressure", "method": {"name": "r²SCAN, from cells of slightly less and more volume with the shape and atoms relaxed, at 0 K", "program": "dft", "known_error": "In our tests of r²SCAN on nine mostly stiff crystals without moments, the gap's dE/d ln V was on average 1.0 eV from the measured one and its dE/dP 7 meV per GPa, though a soft crystal's error per GPa can be many times that."}, "notes": ["The slopes leave out spin–orbit coupling, which can change them."], "caution": "Some of these results are doubtful; see the notes after them.", "structure": {"cell": {"a": 6.387, "b": 11.139, "c": 6.539, "beta": 108.28}, "sites": [["Ag", "2e", 0.0745, 0.25, 0.3252], ["Ag", "4f", 0.3084, 0.6033, 0.684], ["Sn", "2e", 0.6922, 0.25, 0.9569], ["P", "2e", 0.2695, 0.25, 0.7257], ["P", "4f", 0.1664, 0.081, 0.8412], ["P", "4f", 0.1958, 0.5901, 0.2833], ["P", "4f", 0.2788, 0.0888, 0.195]], "relaxed_in": "r²SCAN", "starting_structure": "a measured one from the Crystallography Open Database"}, "values": {"gap_slope_with_pressure_meV_per_GPa": -7.6, "gap_slope_with_log_volume_eV": 0.55, "least_direct_gap_slope_with_log_volume_eV": 0.26, "hydrostatic_bulk_modulus_GPa": 72.6}, "ground_state": {"method": "r²SCAN", "program": "dft", "energy_above_hull_meV_per_atom": 0, "band_gap_eV": 0.71, "band_gap_with_spin_orbit_eV": 0.71, "magnetic_order": "none"}, "notes_on_the_results": {"notes": ["With 2% less and more volume (steps of 0.02 in ln V), and the shape and atoms relaxed, the pressure changes by +1.53 and −1.37 GPa, which is a bulk modulus of 72.6 GPa. Each 1% of volume changes a by 0.32%, b by 0.38% and c by 0.31%, and the angles too.", "The r²SCAN gap changes by −10 meV when squeezed and by +12 meV when stretched, so dE/d ln V is 0.55 eV and dE/dP is −7.6 meV per GPa.", "The least direct gap changes by −5 meV when squeezed and by +6 meV when stretched, so its dE/d ln V is 0.26 eV and its dE/dP is −3.6 meV per GPa.", "A slope of under 1 eV in the volume is within the method's error, so even its sign is unsure.", "The remaining notes are on the crystal's structure and ground state.", "At its size, the gap in r²SCAN is typically 20 to 40% too narrow, by our tests, and can be under half the real one."]}, "run_times": {"this_property": ["r²SCAN relaxation in a fixed cell, 7 runs (22 atoms, 96 k-points): from 29 s (4 steps) to 51 s (6 steps) on 16 vCPUs (AMD EPYC), summing to 4.5 min.", "r²SCAN single point with band energies, 3 runs (22 atoms, 48 k-points, bands at 40 k-points): 10 to 16 s each on 16 vCPUs (AMD EPYC), summing to 41 s.", "Together these used 83 vCPU-minutes."]}}